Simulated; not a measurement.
{"formula": "Cu2O", "space_group": "Fd-3m", "property": "orbital make-up of the electronic states", "method": {"name": "r²SCAN, with Löwdin's projections of the states", "program": "our DFT code", "known_error": "In our tests on 61 crystals, our DFT code and VASP agreed within 0.05 eV on a centre and 1 point on a share nine times in ten, but another choice of orbitals often changes a share by 10 to 60% of itself, and typically moves a centre by 0.1 eV, or by 0.3 for an early metal's d and 0.7 for a metal's p."}, "notes": ["Our DFT code projects the states on free atoms' orbitals, made orthogonal by Löwdin's method, and our own script averages over energy, so counts and shares are approximate.", "A shell's centre is the mean energy of the middle 80% of its filled states, over all its element's atoms, and its marks are the means around their 10% and 90% points. Its count includes its share of the bonds, so a formally empty shell has one too.", "What a shell has below the lowest energy that is counted, as in the 2s bands of N, O and F, is left out, so its count can be short.", "Energies are from the valence-band top, and states are counted down to −12 eV. A shell may have gaps between its marks, so its centre is a mean and needn't be a level. Weight in a distant band can pull a mark far out, and the centre too.", "The shares of the highest filled and the lowest empty state are means over any states that are degenerate with them. Those within 0.3 eV can differ, since a flatter band nearby can outweigh that state.", "The remaining notes are on the crystal's structure and ground state.", "r²SCAN binds monovalent Cu in oxides too weakly against divalent Cu and the metal, by about 0.1 eV for each Cu atom in our test against measurement. So it makes Cu₂O unstable against CuO and Cu, though the real one is stable.", "r²SCAN puts Cu's and Ag's filled d levels too high, so such a compound's gap is typically 0.8 to 1.5 eV too narrow, and can close."], "caution": "Some of these results are doubtful; see the notes after them.", "values": {"filled_shells": {"Cu 3d": {"electrons_per_atom": 9.6, "centre_eV": -1.72, "lower_mark_eV": -3.2, "upper_mark_eV": -0.9}, "O 2p": {"electrons_per_atom": 5.2, "centre_eV": -6.17, "lower_mark_eV": -7.3, "upper_mark_eV": -2.2}}, "shares_within_0.3_eV_of_the_valence_band_top_percent": {"Cu 3d": 66, "O 2p": 15, "the rest": 18}, "shares_within_0.3_eV_of_the_conduction_band_bottom_percent": {"Cu 3d": 38, "O 2p": 2, "the rest": 60}, "shares_of_the_highest_filled_state_percent": {"Cu 3d": 66, "O 2p": 16, "the rest": 18}, "shares_of_the_lowest_empty_state_percent": {"Cu 3d": 41, "the rest": 59}}, "structure": {"origin_choice": 2, "cell": {"a": 8.374}, "sites": [["Cu", "16c", 0, 0, 0], ["O", "8a", 0.125, 0.125, 0.125]], "relaxed_in": "r²SCAN", "starting_structure": "a calculated one from the Open Quantum Materials Database"}, "ground_state": {"method": "r²SCAN", "program": "our DFT code", "energy_above_hull_meV_per_atom": 241, "magnetic_order": "none"}, "notes_on_the_results": {"notes": ["The rest of the states lies in shells that aren't named, such as most elements' outer s, or in no orbital, as between the atoms. At the conduction-band bottom it is so large that the named shells are a poor description. Most metals' empty p shells aren't projected on, so their neighbours' counts and shares take in part of that weight.", "The remaining notes are on the crystal's structure and ground state.", "Another structure of this formula, a measured one (COD 9007497) in space group Pn-3m, lies 215 meV per atom below the crystal."]}, "run_times": {"this_property": ["Our DFT code, r²SCAN single point with density of states (6 atoms, 5×5×5 k-mesh, 12×12×12 k-mesh for the density of states): 7 s on 4 vCPUs (AMD EPYC)."]}}